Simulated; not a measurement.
{"formula": "Y4Pd12Zn", "space_group": "Im-3m", "property": "optical response and colour of a metal", "method": {"name": "r²SCAN", "program": "dft", "known_error": "In our tests on 21 metals, its reflectance near 633 nm missed the measured one by 4 percentage points in the median, but by 19 to 28 in copper, TiN and AuAl₂, and in an earlier test by 38 in VN."}, "notes": ["The spectrum is that of independent particles, without local fields or spin–orbit coupling. The free electrons' damping isn't calculated, but taken as 0.1 eV. The transitions between bands are smeared by 0.1 eV, and their lifetimes, which would smooth peaks and dips, are left out.", "A reflectance is a flat surface's at normal incidence, and the colour is that of its mirror reflection in daylight. They and ε are means over polarisations. The film is free-standing and has that mean ε, and the sunlight is AM1.5G. The sphere is far smaller than the wavelength, and a value for a range is a mean over photon energy.", "The lowest plasmon is taken as the first energy at which ε₁ rises through zero with an ε₂ under 2, or under 5 if that zero is sharp. The strongest peak of energy loss can lie far higher. Over 8 eV ε₁ often grazes zero, so the plasmon can be many eV wide, and another zero could have counted. Its energy hasn't been tested against measurement."], "values": {"unscreened_plasma_energy_of_free_electrons_eV": 3.14, "lowest_plasmon_eV": 9.55, "interband_onset_eV": null, "reflectance_percent": {"450 nm": 53, "550 nm": 57, "633 nm": 55, "650 nm": 55}, "permittivity_at_633_nm": {"ε1": 7.3, "ε2": 26}, "interband_ε2": {"0.5 eV": 27, "0.75 eV": 5.9, "1 eV": 4.0, "1.25 eV": 17, "1.5 eV": 32, "2 eV": 27, "3 eV": 16, "5 eV": 7.3}, "colour_CIELAB": {"L*": 80, "a*": -3, "b*": 2, "C*": 4}, "sunlight_absorbed_by_an_opaque_piece_percent": 46, "daylight_through_a_10_nm_film_percent": 16, "absorption_of_a_small_sphere_in_water_um2_per_um3": {"400 to 700 nm": 12, "700 to 1350 nm": 2.7}, "mean_interband_ε2_from_800_to_2500_nm": 14}, "structure": {"cell": {"a": 8.386}, "sites": [["Y", "8c", 0.25, 0.25, 0.25], ["Pd", "12d", 0.25, 0, 0.5], ["Pd", "12e", 0.2876, 0, 0], ["Zn", "2a", 0, 0, 0]], "relaxed_in": "r²SCAN", "starting_structure": "a calculated one from the Alexandria database"}, "ground_state": {"method": "r²SCAN", "program": "dft", "energy_above_hull_meV_per_atom": 0, "magnetic_order": "none"}, "notes_on_the_results": {"notes": ["The mean ε₁ first rises through zero at 0.82 eV, but with an ε₂ of 6.1 that is too damped to count as a plasmon. The lowest zero that is sharp, or has little loss, is the plasmon at 9.55 eV.", "Up to 8 eV, the mean ε₂ of the transitions between bands has a local peak of 33 at 1.6 eV. It is already over 1 at 0.3 eV, the lowest energy that is looked at, so no onset is given. A clear window, in which it stays under 1 just above the plasmon, is looked for only where the plasmon lies under 5 eV.", "Between 0.5 and 5 eV, a small sphere of it in water absorbs with its most prominent peak at 0.80 eV, where its cross-section for each volume is 12 μm² per μm³ and ε is −2.0 + 6.6i. By 5 eV that cross-section has risen further, to 73. The sphere's plasmon needs ε₁ near −3.5 and a small ε₂."]}, "run_times": {"this_property": ["r²SCAN single point with independent-particle optics (17 atoms, 6×6×6 k-mesh, 304 bands, k·p interpolation between the k-points): 2.4 min on 4 vCPUs (AMD EPYC)."]}}